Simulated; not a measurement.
{"formula": "La2Ni4SnGe3", "space_group": "P-4m2", "property": "plasma frequency and Fermi velocity", "method": {"name": "r²SCAN", "program": "The DFT code and BoltzTraP2 26.3.1", "known_error": "In our tests on 28 metals, its plasma frequencies missed the measured ones by 13% in the median and were mostly too high, most of all in the magnets Fe and FeSn, at 1.7 and 2.6 times the measured."}, "notes": ["BoltzTraP2 interpolated the bands from 720 irreducible k-points. The sums over the Fermi surface are at 300 K, without spin–orbit coupling. The plasma frequency is Drude's, unscreened. All electrons are taken to have one mean free path λ, which isn't calculated. Correlations that make electrons heavier are left out."], "values": {"plasma_frequency_eV": 4.31, "rms_fermi_velocity_1e5_m_per_s": 4.34, "resistivity_times_mean_free_path_1e-16_ohm_m2": 12.2, "lowest_plasma_frequency_eV": 3.43, "highest_plasma_frequency_eV": 4.68, "resistivity_times_mean_free_path_along_best_axis_1e-16_ohm_m2": 10.2, "resistivity_times_mean_free_path_along_worst_axis_1e-16_ohm_m2": 19.7}, "structure": {"cell": {"a": 4.247, "c": 9.886}, "sites": [["La", "2g", 0, 0.5, 0.2382], ["Ni", "1a", 0, 0, 0], ["Ni", "1b", 0.5, 0.5, 0], ["Ni", "2g", 0, 0.5, 0.637], ["Sn", "1c", 0.5, 0.5, 0.5], ["Ge", "1d", 0, 0, 0.5], ["Ge", "2g", 0, 0.5, 0.8808]], "relaxed_in": "r²SCAN", "starting_structure": "a calculated one from the Alexandria database"}, "ground_state": {"method": "r²SCAN", "program": "dft", "energy_above_hull_meV_per_atom": 16, "magnetic_order": "none"}, "notes_on_the_results": {"notes": ["The plasma frequency is 4.68 eV in the ab plane and 3.43 along c, with a root mean square of 4.31. On their own k-mesh, these sums have 0.67 states per eV and atom at the Fermi level.", "The resistivity times λ is 10.2 × 10⁻¹⁶ Ω m² in the ab plane and 19.7 along c, with a harmonic mean of 12.2."]}, "run_times": {"this_property": ["r²SCAN single point with band energies (10 atoms, 256 k-points, bands at 50 k-points): 50 s on 4 vCPUs (Intel Xeon).", "r²SCAN single point with band energies, 6 runs (10 atoms, 256 k-points): from 13 s (bands at 126 k-points) to 36 s (bands at 720 k-points) on 16 vCPUs (AMD EPYC), summing to 2.6 min.", "BoltzTraP2, band interpolation and Boltzmann transport, 4 runs (10 atoms, 7 bands): from 6 s (50 irreducible k-points) to 9 s (720 irreducible k-points) on 4 vCPUs (AMD EPYC), summing to 28 s.", "Together these used 48 vCPU-minutes."]}}